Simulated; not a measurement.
{"formula": "Cs2RbRuCl6", "space_group": "Fm-3m", "property": "effective masses", "method": {"name": "r²SCAN+rVV10 without spin–orbit coupling or phonons, as the bare bands' conductivity masses, averaged over each edge's carriers at 300 K", "program": "The DFT code and BoltzTraP2 26.3.1"}, "notes": ["The distance to the next band is the least at one k-point, among the states within 0.1 eV of the edge.", "The masses are averaged over magnetic domains.", "A density-of-states mass is that of one band with both spins which would hold as many carriers.", "The moments are held in their order, which a real crystal may have lost at 300 K. Another order, even of nearly the same energy, can halve or double a heavy mass.", "The remaining notes are on the crystal's structure and ground state.", "Without a U, the gap in r²SCAN+rVV10 of a compound with moments on an open d shell can be several times too narrow.", "r²SCAN+rVV10 can choose the wrong magnetic order, or give one to a crystal that really has none."], "caution": "Some of these results are doubtful; see the notes after them.", "values": {"electron_mass_mₑ": 8.2, "electron_density_of_states_mass_mₑ": 3.5, "effective_density_of_conduction_states_at_300_K_per_cm3": 1.7e+20, "conduction_bottom_at": "Γ", "distance_to_the_next_conduction_band_of_its_spin_eV": 1.61, "distance_to_the_conduction_bottom_of_the_other_spin_eV": 1.26, "hole_mass_mₑ": 7.4, "hole_density_of_states_mass_mₑ": 6.3, "effective_density_of_valence_states_at_300_K_per_cm3": 4e+20, "valence_top_at": "X", "distance_to_the_next_valence_band_of_its_spin_eV": 0.0, "distance_to_the_valence_top_of_the_other_spin_eV": 0.36}, "structure": {"cell": {"a": 10.765}, "sites": [["Cs", "8c", 0.25, 0.25, 0.25], ["Rb", "4a", 0, 0, 0], ["Ru", "4b", 0.5, 0.5, 0.5], ["Cl", "24e", 0.2805, 0, 0]], "relaxed_in": "r²SCAN+rVV10", "starting_structure": "a calculated one from the Alexandria database"}, "ground_state": {"method": "r²SCAN+rVV10", "program": "dft", "energy_above_hull_meV_per_atom": 27, "magnetic_order": "ferromagnetic", "kind_of_order_is_decided_in_this_method": false}, "notes_on_the_results": {"notes": ["The gap of these bands, 0.56 eV, is well under HSE06's, 2.07, so their edges may be other states than the real ones, or have other shapes.", "The remaining notes are on the crystal's structure and ground state.", "The magnetic order is undecided, since the lowest states are too close to rank with confidence.", "The gap depends on the order: in r²SCAN+rVV10 and on the same k-points, another state, with opposed spins and no net moment, has a gap that is 0.09 eV wider.", "A distortion to a lower symmetry strains the crystal by up to 0.2% and shifts atoms by up to 0.01 Å, which is averaged out in the structure that is given.", "The ground state leaves out spin–orbit coupling, which is strong on Ru, and can change or remove the moments, and with them the order and any gap."], "on_the_method": {"known_error": "We have no test on magnets or on bands as narrow as its electrons' and holes', whose masses depend strongly on the functional, and whose real carriers often hop as small polarons."}}, "run_times": {"this_property": ["r²SCAN+rVV10 single point with band energies, 4 runs (10 atoms, 5×5×5 k-mesh, spin-polarised): from 22 s (bands at 57 k-points) to 40 s (bands at 320 k-points) on 16 vCPUs, summing to 2.0 min.", "BoltzTraP2, band interpolation and Boltzmann transport (10 atoms, 5 bands, 317 irreducible k-points): 3 s on 4 vCPUs (AMD EPYC).", "Together these used 32 vCPU-minutes."]}}